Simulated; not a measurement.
{"formula": "AgNiCo4S8", "space_group": "F-43m", "property": "plasma frequency and Fermi velocity", "method": {"name": "r²SCAN", "program": "The DFT code and BoltzTraP2 26.3.1", "known_error": "In our tests on 28 metals, its plasma frequencies missed the measured ones by 13% in the median and were mostly too high, most of all in the magnets Fe and FeSn, at 1.7 and 2.6 times the measured."}, "notes": ["BoltzTraP2 interpolated the bands from 58 irreducible k-points. The sums over the Fermi surface are at 300 K, without spin–orbit coupling. The plasma frequency is Drude's, unscreened. All electrons are taken to have one mean free path λ, which isn't calculated. Correlations that make electrons heavier are left out.", "These are the figures of the magnetic order that is given, and can change much with that order.", "The remaining notes are on the crystal's structure and ground state.", "Without a U, r²SCAN can turn an insulating sulfide or selenide with moments into a metal, as r²SCAN did GaV₄S₈ in our tests, though most such metals had no gap in HSE06 either.", "r²SCAN can give a metal moments that are too large, or that the real one lacks, and can choose the wrong order."], "values": {"plasma_frequency_eV": 1.27, "rms_fermi_velocity_1e5_m_per_s": 1.62, "resistivity_times_mean_free_path_1e-16_ohm_m2": 58.3}, "structure": {"cell": {"a": 9.554}, "sites": [["Ag", "4a", 0, 0, 0], ["Ni", "4c", 0.25, 0.25, 0.25], ["Co", "16e", 0.6261, 0.6261, 0.6261], ["S", "16e", 0.3856, 0.3856, 0.3856], ["S", "16e", 0.8567, 0.8567, 0.8567]], "relaxed_in": "r²SCAN", "starting_structure": "a calculated one, made by putting other elements into a structure from the Materials Project or the Crystallography Open Database and relaxing it with the learned potential PET-OMat"}, "ground_state": {"method": "r²SCAN", "program": "dft", "energy_above_hull_meV_per_atom": 29, "magnetic_order": "antiferromagnetic"}, "notes_on_the_results": {"notes": ["On their own k-mesh, these sums have 0.36 states per eV and atom at the Fermi level."]}, "run_times": {"this_property": ["r²SCAN single point with band energies, 4 runs (28 atoms, 256 k-points, spin-polarised): from 76 s (bands at 28 k-points) to 3.4 min (bands at 160 k-points) on 16 vCPUs (AMD EPYC), summing to 9.5 min.", "BoltzTraP2, band interpolation and Boltzmann transport, 2 runs (28 atoms): 3 s (16 bands, 28 irreducible k-points) and 4 s (20 bands, 58 irreducible k-points) on 4 vCPUs (AMD EPYC).", "Together these used 2.5 vCPU-hours."]}}